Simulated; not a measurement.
{"reaction": "Ir(MeCp)(CO)2 + H2 → IrH(CO)2 + MeCpH", "what": "Exchange of MeCp in dicarbonyl(methylcyclopentadienyl)iridium with H2, in the gas", "ligands": {"MeCp": "methylcyclopentadienyl", "CO": "carbonyl"}, "about": "Each species is calculated as one uncharged molecule in vacuum, in its lowest form found, whatever its form in a real solid, liquid or vapour. Molecules are chosen to fill series, and some have never been made.", "series": ["Exchange of MeCp in M(MeCp)(CO)2 with H2, in the gas", "Exchange of X in Ir(CO)2X with H2, in the gas"], "method": {"program": "The DFT code, in Gaussian basis sets, with all electrons and scalar relativity (X2C).", "structures": "Shapes, conformers and spins were searched with the learned potential OrbMol-v2. The lowest few of each spin were then relaxed in PBE0-D3(BJ), which also gave the harmonic vibrations. That used x2c-TZVPPall on C and H, and the energies' basis on other atoms.", "energies": "Single points on those structures, each with a search for lower electronic states, in x2c-TZVPPall (quadruple zeta from K on) with added diffuse functions, and with no counterpoise correction. Open shells are unrestricted, and so is a singlet where that lowers it. Each species has the spin that is lowest in ωB97M-V, which is the main method. ωB97M(2) is a double hybrid. Its second-order term can fail badly for a partly filled d shell, above all in the first row.", "CCSD(T)": "On restricted Hartree–Fock orbitals, in x2c-TZVPPall, plus MP2's change on going to x2c-QZVPPall with added diffuse functions. Hf to Hg instead have cc-pwCVTZ-PP and cc-pwCVQZ-PP, with core potentials. The valence is correlated, with any shells just under it, and the rest is frozen. It isn't extrapolated to a complete basis.", "thermal_terms": "An ideal gas at 1 bar, of rigid rotors with PBE0-D3(BJ)'s unscaled harmonic vibrations. The entropy of modes under about 100 cm⁻¹ is damped by Grimme's formula. Only one conformer counts, so entropies and free energies of floppy molecules are rough. All the methods share these terms, and the spin–orbit shift.", "charges_and_bond_orders": "Intrinsic charges and spin populations come from the DFT code's own form of intrinsic atomic orbitals, and bond orders are Wiberg–Mayer indices in similar orbitals.", "spin_orbit_coupling": "Its shift is that of self-consistent two-component PBE0, in a triple-zeta basis with spin–orbit core potentials on heavy atoms. A light degenerate radical has its first-order lowering instead, and a free F, Cl or Br atom has its hydride's shift plus that lowering (an atom's from the DFT code's built-in PBE atom)."}, "check_against_measurements": "This reaction counts as unchecked, as the check had too few cases like it. On 30 measured exchange enthalpies (nearly all the mean, per ligand, of replacing all of a centre's halides, methyls or hydrides with HF or water), ωB97M-V is off by a mean of 5 kJ/mol (11%), and passes the marks that were set beforehand.", "check_of_the_search": "Of 139 random reactions that were searched again, with 2.5 times the effort and other random starts, 0 of 263 species and 2 of 32 saddles came out over 4 kJ/mol lower. The largest fall in a barrier was 41 kJ/mol (13%). The reaction enthalpies moved by a mean of 0.1 kJ/mol (0.04%). That leaves out 1 whose repeat hadn't ended.", "products_less_reactants": {"enthalpy_at_298_K_kJ_per_mol": {"ωB97M-V": 210.8, "PBE0-D3(BJ)": 204.1, "r²SCAN-D4": 201.2, "ωB97M(2)": 237.5, "CCSD(T)": 210.1}, "agreement": "The 5 values agree on its sign. They span 36 kJ/mol, or 17% of ωB97M-V's.", "its_parts_kJ_per_mol": {"ωB97M-V electronic energy": 202.7, "spin–orbit shift": -1.1, "PBE0-D3(BJ) zero-point energy": 14.0, "heating to 298 K": -4.7}, "PBE0-D3(BJ)_entropy_at_298_K_J_per_mol_K": 71, "ωB97M-V_Gibbs_energy_at_1_bar_kJ_per_mol": {"298 K": 190, "500 K": 175, "700 K": 161}, "D3(BJ)_dispersion's_part_of_PBE0's_value_kJ_per_mol": 15.0}, "barrier": {"path": "One step, in the reactant's spin, in which one molecule of the co-reactant binds to the centre, and passes a hydrogen to the leaving ligand's donor atom. No other mechanism was searched, and one may be faster. Oxidative addition followed by reductive elimination, a common path on a centre with d electrons to spare, wasn't searched.", "search": "It's the lowest found in 16 tries with the learned potential OrbMol-v2, refined in PBE0-D3(BJ). It was followed downhill to both sides in PBE0-D3(BJ) too.", "check_against_measurements": "This kind of step is unchecked, as the check had no such case. A check on 9 measured activation energies (of β-hydride elimination from alkyls of B, Al and Ga, and of the decay of SiH4, Si2H6 and GeH4) missed its marks, as only 5 gave a saddle in PBE0. With ωB97M-V added for such saddles, 9 of the same cases give one, and ωB97M-V is off by a mean of 10 kJ/mol (6.3%), and most on Si2H6, whose saddle lies under its products. Its changes between like molecules are 83% off, and too few are clear for a verdict.", "notes": ["In enthalpy the saddle lies below the separate products, so parting those takes more than this barrier."], "from_the_separate_reactants_to_the_saddle_without_tunnelling": {"enthalpy_at_298_K_kJ_per_mol": {"ωB97M-V": 163.4, "PBE0-D3(BJ)": 142.8, "r²SCAN-D4": 137.2, "ωB97M(2)": 168.1, "CCSD(T)": 160.6}, "agreement": "The 5 values agree on its sign. They span 31 kJ/mol, or 19% of ωB97M-V's.", "its_parts_kJ_per_mol": {"ωB97M-V electronic energy": 165.1, "spin–orbit shift": -0.7, "PBE0-D3(BJ) zero-point energy": 5.7, "heating to 298 K": -6.7}, "PBE0-D3(BJ)_entropy_at_298_K_J_per_mol_K": -121, "ωB97M-V_Gibbs_energy_at_1_bar_kJ_per_mol": {"298 K": 200, "500 K": 225, "700 K": 252}, "D3(BJ)_dispersion's_part_of_PBE0's_value_kJ_per_mol": -7.5}, "saddle_in_PBE0-D3(BJ)": {"imaginary_wavenumber_cm⁻¹": 1155, "breaking": [{"bond": "H–H", "length_Å": 1.162, "order": 0.3}, {"bond": "Ir–C", "length_Å": 2.859, "order": 0.04}], "forming": [{"bond": "C–H", "length_Å": 1.486, "order": 0.38}, {"bond": "Ir–H", "length_Å": 1.674, "order": 0.38}], "moving_hydrogen's_intrinsic_charge_e": 0.13, "centre's_intrinsic_charge_e": 0.41, "atoms_Å": "Ir 0.000 0.000 0.000; C 0.778 -2.311 1.493; C 1.470 -1.012 1.371; C 2.887 -0.906 0.894; C 0.813 -0.161 2.293; C -0.113 -0.927 3.051; C -0.070 -2.240 2.625; H 1.140 -3.215 1.022; H 3.544 -1.429 1.595; H 3.019 -1.360 -0.089; H 3.219 0.131 0.838; H 1.119 0.850 2.523; H -0.769 -0.527 3.811; H -0.726 -3.033 2.955; C 1.250 1.212 -0.711; O 1.987 1.968 -1.143; C -1.231 0.499 -1.288; O -1.991 0.775 -2.095; H -1.187 -1.003 0.623; H -0.303 -1.758 0.636"}}, "rates": {"method": "Transition-state theory for this one path, with no tunnelling or recrossing, for a free precursor molecule in 100 Pa of the co-reactant. It's capped where the step or its reverse would outrun the collisions of hard spheres 5 Å across. Oxidative addition followed by reductive elimination, a common path on a centre with d electrons to spare, wasn't searched. It's the forward rate alone, in the high-pressure limit, so a small molecule at a reactor's pressure can be far slower, and a surface far faster. The rates aren't checked against measurements, and an error of 10 kJ/mol changes one 8-fold at 300 °C. The methods share their entropies, whose error can be tenfold too, and isn't in the spread.", "200 °C": {"log10_of_the_rate_per_s": {"ωB97M-V": -14.5, "PBE0-D3(BJ)": -12.2, "r²SCAN-D4": -11.8, "ωB97M(2)": -15.8, "CCSD(T)": -14.2}, "spread_across_methods_in_powers_of_ten": 4.0, "in_ωB97M-V": {"set_by": "the saddle", "ΔH_kJ_per_mol": 161, "log10_of_the_prefactor_of_exp(−ΔH/RT)_per_s": 3.3}}, "300 °C": {"log10_of_the_rate_per_s": {"ωB97M-V": -11.3, "PBE0-D3(BJ)": -9.5, "r²SCAN-D4": -8.9, "ωB97M(2)": -11.8, "CCSD(T)": -11.1}, "spread_across_methods_in_powers_of_ten": 2.8, "in_ωB97M-V": {"set_by": "the saddle", "ΔH_kJ_per_mol": 160, "log10_of_the_prefactor_of_exp(−ΔH/RT)_per_s": 3.3}}, "400 °C": {"log10_of_the_rate_per_s": {"ωB97M-V": -9.1, "PBE0-D3(BJ)": -7.5, "r²SCAN-D4": -7.1, "ωB97M(2)": -9.5, "CCSD(T)": -8.9}, "spread_across_methods_in_powers_of_ten": 2.4, "in_ωB97M-V": {"set_by": "the saddle", "ΔH_kJ_per_mol": 160, "log10_of_the_prefactor_of_exp(−ΔH/RT)_per_s": 3.3}}}, "species": [{"species": "Ir(MeCp)(CO)2", "name": "dicarbonyl(methylcyclopentadienyl)iridium", "formula": "C8H7IrO2", "spin": "singlet", "spins_tried": ["singlet", "triplet"], "starts_relaxed": {"by the learned potential": 30, "by DFT, until clearly higher": 5}, "in_PBE0-D3(BJ)": {"bonds_to_the_centre": [{"ligand": "MeCp", "count": 1, "binds": "by 5 of its 5 possible donor atoms", "distances_Å": {"Ir–C": [2.24, 2.258, 2.277, 2.277, 2.279]}, "sum_of_those_bonds'_orders": 1.05, "ligand's_intrinsic_charge_e": -0.35}, {"ligand": "CO", "count": 2, "distances_Å": {"Ir–C": 1.841}, "bond_order": 1.13, "relaxed_force_constant_N_per_m": 443, "ligand's_intrinsic_charge_e": -0.14}], "angles_degrees": {"C–Ir–C": [88], "C–Ir–MeCp": [136, 137]}, "centre's_charge_e": {"intrinsic": 0.62, "Bader": 0.54}, "dipole_moment_D": 4.17, "highest_filled_level_eV": -5.98, "orbital_gap_eV": 5.23, "zero_point_energy_kJ_per_mol": 340.5, "entropy_at_298_K_J_per_mol_K": 443, "strongest_harmonic_infrared_bands_[cm⁻¹,km/mol]": [[578, 31], [623, 30], [834, 49], [2069, 963], [2133, 946]], "atoms_Å": "Ir 0.000 0.000 0.000; C 0.883 -1.896 0.906; C 1.721 -0.777 1.238; C 3.168 -0.644 0.904; C 0.962 0.103 2.062; C -0.350 -0.432 2.169; C -0.388 -1.687 1.479; H 1.181 -2.743 0.309; H 3.776 -1.136 1.667; H 3.397 -1.107 -0.055; H 3.466 0.403 0.858; H 1.316 1.021 2.500; H -1.169 0.009 2.715; H -1.241 -2.341 1.397; C 0.779 0.472 -1.600; O 1.281 0.762 -2.590; C -1.544 0.817 -0.586; O -2.508 1.327 -0.940"}}, {"species": "H2", "name": "hydrogen", "formula": "H2", "smiles": "[H][H]", "spin": "singlet"}, {"species": "IrH(CO)2", "name": "dicarbonylhydridoiridium", "formula": "C2HIrO2", "spin": "singlet", "spins_tried": ["singlet", "triplet"], "starts_relaxed": {"by the learned potential": 22, "by DFT, until clearly higher": 12}, "in_PBE0-D3(BJ)": {"bonds_to_the_centre": [{"ligand": "H", "count": 1, "distances_Å": {"Ir–H": 1.532}, "bond_order": 0.92, "relaxed_force_constant_N_per_m": 354, "ligand's_intrinsic_charge_e": 0.03}, {"ligand": "CO", "count": 2, "distances_Å": {"Ir–C": 1.883}, "bond_order": 0.99, "relaxed_force_constant_N_per_m": 315, "ligand's_intrinsic_charge_e": -0.09}], "angles_degrees": {"C–Ir–C": [151], "C–Ir–H": [86]}, "centre's_charge_e": {"intrinsic": 0.15, "Bader": 0.32}, "dipole_moment_D": 1.38, "highest_filled_level_eV": -6.93, "orbital_gap_eV": 3.9, "zero_point_energy_kJ_per_mol": 64.1, "entropy_at_298_K_J_per_mol_K": 331, "strongest_harmonic_infrared_bands_[cm⁻¹,km/mol]": [[225, 9], [449, 90], [621, 12], [2084, 2052], [2175, 106]], "atoms_Å": "Ir 0.000 0.000 0.000; H 0.226 -1.398 -0.582; C -1.836 -0.409 -0.095; O -2.920 -0.657 -0.347; C 1.637 0.451 -0.815; O 2.534 0.694 -1.476"}}, {"species": "MeCpH", "name": "1-methylcyclopentadiene", "formula": "C6H8", "smiles": "CC1=CC=CC1", "spin": "singlet"}], "run_times": ["search over shapes, conformers and spins, with the learned potential OrbMol-v2, 4 runs (2 to 18 atoms): 10 to 120 s each on 4 vCPUs (AMD EPYC).", "PBE0-D3(BJ) relaxations and vibrations, in the DFT code (18 atoms): 1,108 s on 8 vCPUs (AMD EPYC).", "single points in four functionals, with PBE0's charges and bond orders, in the DFT code, 2 runs (18 to 20 atoms): 174 to 209 s each on 8 vCPUs (AMD EPYC).", "PBE0-D3(BJ) relaxations and vibrations, in the DFT code, 3 runs (2 to 14 atoms): 3 to 1,469 s each on 4 vCPUs (AMD EPYC).", "single points in four functionals, with PBE0's charges and bond orders, in the DFT code, 3 runs (2 to 14 atoms): 10 to 126 s each on 4 vCPUs (AMD EPYC).", "PBE0 single points without and with spin–orbit coupling, in the DFT code, 2 runs (18 to 20 atoms): 15 to 16 s each on 8 vCPUs (AMD EPYC).", "CCSD(T) in a triple-zeta basis, and MP2 in a quadruple-zeta one, in the DFT code, 2 runs (18 to 20 atoms): 27 to 31 s each on one H200.", "PBE0 single points without and with spin–orbit coupling, in the DFT code, 3 runs (2 to 14 atoms): 3 to 8 s each on 4 vCPUs (AMD EPYC).", "CCSD(T) in a triple-zeta basis, and MP2 in a quadruple-zeta one, in the DFT code (2 atoms): 3 s on 4 vCPUs (AMD EPYC).", "CCSD(T) in a triple-zeta basis, and MP2 in a quadruple-zeta one, in the DFT code (6 atoms): 34 s on 8 vCPUs (AMD EPYC).", "CCSD(T) in a triple-zeta basis, and MP2 in a quadruple-zeta one, in the DFT code (14 atoms): 27 s on 16 vCPUs (AMD EPYC).", "search for the saddle point, with the learned potential OrbMol-v2 (20 atoms): 300 s on 4 vCPUs (AMD EPYC).", "PBE0-D3(BJ) saddle search and vibrations, in the DFT code (20 atoms): 1,023 s on 8 vCPUs (AMD EPYC)."]}